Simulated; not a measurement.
{"formula": "Sr2CaSnH2", "space_group": "Cmcm", "property": "band gap", "method": {"name": "HSE06, without phonons or spin–orbit coupling, but for the values that name the coupling", "program": "dft", "known_error": "In our tests on 27 semiconductors to which it gave under 1 eV, HSE06 missed the measured gap by 0.2 eV on average."}, "notes": ["The change that spin–orbit coupling makes to the gap is from HSE06 made self-consistent with it.", "Coordinates of k are in the reciprocal axes of the conventional cell."], "values": {"band_gap_eV": 0.71, "gap_type": "direct", "valence_top_at": "Γ", "conduction_bottom_at": "Γ", "least_direct_gap_eV": 0.71, "band_gap_with_spin_orbit_eV": 0.67, "least_direct_gap_with_spin_orbit_eV": 0.67}, "structure": {"cell": {"a": 9.427, "b": 11.817, "c": 5.4}, "sites": [["Sr", "8g", 0.2031, 0.1164, 0.25], ["Ca", "4c", 0, 0.3987, 0.25], ["Sn", "4c", 0, 0.7991, 0.25], ["H", "8e", 0.356, 0, 0]], "relaxed_in": "r²SCAN+rVV10", "starting_structure": "a calculated one from the Open Quantum Materials Database"}, "ground_state": {"method": "r²SCAN+rVV10", "program": "dft", "energy_above_hull_meV_per_atom": 18, "band_gap_eV": 0.54, "band_gap_with_spin_orbit_eV": 0.51, "magnetic_order": "none"}, "notes_on_the_results": {"notes": ["The valence bands are as high at a point near k = (0, 0, 0.15), to within 0.01 eV."]}, "run_times": {"this_property": ["HSE06 single point with band energies, 2 runs (12 atoms): 10 s (3×3×3 k-mesh, bands at 1 k-point) and 25 s (54 k-points, bands at 7 k-points) on 16 vCPUs (Intel Xeon).", "HSE06+SOC single point with band energies (12 atoms, 3×3×3 k-mesh, bands at 1 k-point): 60 s on 16 vCPUs (Intel Xeon).", "Together these used 25 vCPU-minutes."]}}